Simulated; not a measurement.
{"formula": "HoTc2", "space_group": "P6_3/mmc", "property": "relaxed structure and formation energy", "method": {"name": "r²SCAN", "program": "our DFT code", "known_error": "On compounds of trivalent lanthanides with 4f in the core in our tests, it missed measured volumes by 1.5% and five formation enthalpies by 0.1 eV per atom on average. Its competing phases and elements may have used one too. Put on one zero, their energies agreed within 0.13 meV per atom in nine of ten, but about one magnetic run in fifty ended in another state."}, "notes": ["A learned potential took the relaxation's first steps, and DFT finished it. No distortion of lower symmetry was looked for, except any that an order of spins or orbitals brings, so the crystal may be unstable against one.", "The hull is built from a list of measured and predicted phases of these elements, in the same method. Most of those were relaxed by a learned potential and then loosely by DFT, which in a few left the potential's cell as it was.", "The density takes Tc's mass number as 98.", "The states at the Fermi level are averaged over about 0.1 eV.", "A label such as Tc1 counts that element's sites, in the structure's order.", "The formation energy is relative to hcp Ho (taken without spin, though weak 5d moments would lower it by about 20 meV per atom) and hcp Tc.", "Our list of phases has no other structure of this formula, so none was compared.", "Ho is calculated as trivalent, with its 4f electrons held in the core, so their moment and levels are left out. Its PAW file is pslibrary's, regenerated with an added f projector that was set by agreement with VASP.", "Holding 4f in the core leaves false steps in formation energy from one lanthanide to the next. The energy above the hull mostly cancels these steps. A frozen 4f shell overstates the lanthanides' contraction. In our r²SCAN tests against measured cells, insulators' volumes were typically 2% too large with Pr or Nd and 1 to 2% too small with Dy to Tm, against 0.5% too large with Y, La or Lu.", "Technetium has no stable isotope, so this crystal is radioactive."], "values": {"formation_energy_eV_per_atom": -0.233, "energy_above_hull_meV_per_atom": 0, "band_gap_eV": 0.0, "states_at_fermi_level_per_eV_per_atom": 1.12, "unenhanced_sommerfeld_coefficient_mJ_per_K2_per_mol_of_atoms": 2.64, "density_g_per_cm3": 11.06, "volume_Å3_per_atom": 18.05, "magnetic_order_without_4f_moments": "none", "dimensions_of_bonding": 3, "is_polar": false, "nearest_neighbours_Å": {"Tc–Tc": 2.59, "Ho–Tc": 3.12}, "neighbours": {"Ho": "12 Tc (3 at 3.12, 6 at 3.13 and 3 at 3.14 Å) and 4 Ho (3 at 3.27 and 1 at 3.30 Å)", "Tc1": "6 Tc at 2.71 Å and 6 Ho at 3.12 Å [icosahedron]", "Tc2": "6 Tc (2 at 2.59, 2 at 2.71 and 2 at 2.74 Å) and 6 Ho (4 at 3.13 and 2 at 3.14 Å) [icosahedron]"}, "lowest_mixture_of_other_formulas": [{"formula": "Ho6Tc23", "space_group": "Fm-3m", "share_of_atoms": 0.767, "formation_energy_eV_per_atom": -0.071, "structure_is_by_analogy": true}, {"formula": "Ho3Tc", "space_group": "Pnma", "share_of_atoms": 0.233, "formation_energy_eV_per_atom": -0.133, "structure_is_by_analogy": true}], "energy_above_that_mixture_meV_per_atom": -148}, "structure": {"cell": {"a": 5.324, "c": 8.825}, "sites": [["Ho", "4f", "1/3", "2/3", 0.063], ["Tc", "2a", 0, 0, 0], ["Tc", "6h", 0.8286, 0.6572, 0.25]], "relaxed_in": "r²SCAN", "before_relaxation": {"source": "a calculated one from the Materials Project", "space_group": "P6_3/mmc", "cell": {"a": 5.33, "c": 8.822}, "sites": [["Ho", "4f", "1/3", "2/3", 0.0629], ["Tc", "2a", 0, 0, 0], ["Tc", "6h", 0.8285, 0.657, 0.25]]}}, "notes_on_the_results": {"notes": ["The relaxed crystal is itself among the listed phases, one from the Materials Project, and the Materials Project or the COD lists a sample in its space group.", "No lower state came from starting with parallel or opposed spins."]}, "run_times": {"relaxation_and_ground_state": ["The learned potential PET-OMat, first guess at the structure, which DFT may not use (12 atoms): 7 s on 4 vCPUs (AMD EPYC).", "Our DFT code, r²SCAN single point, 13 runs (12 atoms): from 11 s (192 k-points, light settings) to 40 s (196 k-points, spin-polarised, light settings) on 4 vCPUs (AMD EPYC), summing to 5.0 min.", "Our DFT code, r²SCAN single point, 4 runs (spin-polarised, light settings): from 21 s (12 atoms, 196 k-points) to 32 s (24 atoms, 96 k-points) on 16 vCPUs (AMD EPYC), summing to 1.9 min.", "Our DFT code, r²SCAN relaxation (12 atoms, 245 k-points, 5 steps): 9 s on 16 vCPUs (AMD EPYC).", "Our DFT code, r²SCAN single point with band energies (12 atoms, 320 k-points, bands at 112 k-points): 14 s on 16 vCPUs (AMD EPYC).", "Together these used 57 vCPU-minutes."]}}